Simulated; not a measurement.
{"formula": "WO3", "space_group": "P-42_1m", "property": "band gap under pressure", "method": {"name": "r²SCAN, from cells of slightly less and more volume with the shape and atoms relaxed, at 0 K", "program": "dft", "known_error": "In our tests of r²SCAN on nine mostly stiff crystals without moments, the gap's dE/d ln V was on average 1.0 eV from the measured one and its dE/dP 7 meV per GPa, though a soft crystal's error per GPa can be many times that."}, "notes": ["The slopes leave out spin–orbit coupling, which can change them.", "The remaining notes are on the crystal's structure and ground state.", "The gap in r²SCAN is typically 20 to 30% too narrow, by our tests."], "caution": "Some of these results are doubtful; see the notes after them.", "values": {"gap_slope_with_pressure_meV_per_GPa": null, "gap_slope_with_log_volume_eV": null, "least_direct_gap_slope_with_log_volume_eV": null, "hydrostatic_bulk_modulus_GPa": 161}, "measured": ["Measured on WO3 (P21/c): bulk modulus 27 GPa."], "structure": {"cell": {"a": 7.563, "c": 3.901}, "sites": [["W", "4e", 0.2309, 0.7309, 0.0598], ["O", "4e", 0.2438, 0.7438, 0.5093], ["O", "8f", 0.0057, 0.2509, 0.005]], "relaxed_in": "r²SCAN", "starting_structure": "a calculated one from the Materials Project"}, "ground_state": {"method": "r²SCAN", "program": "dft", "energy_above_hull_meV_per_atom": 0, "band_gap_eV": 1.64, "band_gap_with_spin_orbit_eV": 1.56, "magnetic_order": "none"}, "notes_on_the_results": {"notes": ["With 2% less and more volume (steps of 0.02 in ln V), and the shape and atoms relaxed, the pressure changes by +3.51 and −2.93 GPa, which is a bulk modulus of 161 GPa. Each 1% of volume changes a by 0.25% and c by 0.50%.", "The r²SCAN gap changes by −21 meV when squeezed and by +33 meV when stretched. Those make no single slope. The squeezed side alone gives a dE/d ln V of 1.03 eV and the stretched side 1.66, and neither counts as a result.", "The least direct gap changes by −20 meV when squeezed and by +33 meV when stretched. Those make no single slope. The squeezed side alone gives a dE/d ln V of 0.99 eV and the stretched side 1.63, and neither counts as a result.", "Its elastic constants didn't settle whether the structure is mechanically stable, and these results are for it with its symmetry kept."]}, "run_times": {"this_property": ["r²SCAN relaxation in a fixed cell, 5 runs (16 atoms, 180 k-points): from 20 s to 36 s (both of those: 4 steps) on 16 vCPUs (AMD EPYC), summing to 2.2 min.", "r²SCAN single point with band energies, 3 runs (16 atoms, 54 k-points, bands at 27 k-points): 15 s each on 4 vCPUs (AMD EPYC), summing to 45 s.", "Together these used 38 vCPU-minutes."]}}